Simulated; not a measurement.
{"formula": "Cs2Sb3O(PO4)3", "space_group": "P-1", "property": "refractive index and optical absorption", "method": {"name": "r²SCAN by independent particles, moved to HSE06's gap, without excitons, local fields, phonons or spin–orbit coupling", "program": "dft", "known_error": "In our tests on 54 crystals with direct gaps over 1.2 eV, it missed the refractive index measured below the gap by 3% on average, while Abbe numbers were about a quarter too high, and absorption near the edge was often only half the measured."}, "notes": ["If p, d or f levels of Sb form a band edge, spin–orbit coupling mixes them, which can brighten a weak or forbidden transition, though not one that parity forbids, and can shrink the spread between polarisations.", "Coordinates of k are in the reciprocal axes of the conventional cell.", "The remaining notes are on the crystal's structure and ground state.", "The gap in r²SCAN is typically 20 to 30% too narrow, by our tests."], "structure": {"cell": {"a": 7.362, "b": 9.693, "c": 11.698, "alpha": 98.72, "beta": 105.05, "gamma": 109.04}, "sites": [["Cs", "2i", 0.0213, 0.1328, 0.2084], ["Cs", "2i", 0.3687, 0.6242, 0.5828], ["Sb", "2i", 0.0715, 0.4047, 0.8105], ["Sb", "2i", 0.3723, 0.1243, 0.6326], ["Sb", "2i", 0.4902, 0.7339, 0.9571], ["P", "2i", 0.0232, 0.2163, 0.5406], ["P", "2i", 0.3317, 0.5321, 0.1659], ["P", "2i", 0.3928, 0.9531, 0.1454], ["O", "2i", 0.0107, 0.3534, 0.6237], ["O", "2i", 0.0937, 0.1192, 0.6267], ["O", "2i", 0.1693, 0.535, 0.23], ["O", "2i", 0.1821, 0.2711, 0.4804], ["O", "2i", 0.193, 0.8765, 0.5479], ["O", "2i", 0.2457, 0.8886, 0.2095], ["O", "2i", 0.2469, 0.6104, 0.8159], ["O", "2i", 0.2675, 0.5621, 0.0398], ["O", "2i", 0.3329, 0.8695, 0.0092], ["O", "2i", 0.3493, 0.3797, 0.1606], ["O", "2i", 0.3947, 0.0532, 0.7867], ["O", "2i", 0.4295, 0.1218, 0.1533], ["O", "2i", 0.4612, 0.3428, 0.7514]], "relaxed_in": "r²SCAN", "starting_structure": "a measured one from the Crystallography Open Database"}, "values": {"refractive_index_at_long_wavelengths": 1.75, "electronic_permittivity": 3.05, "refractive_index_at_589_nm": 1.78, "refractive_index_at_589_nm_by_polarisation": {"at 37° from c": 1.76, "at 17° from a": 1.77, "at 38° from b": 1.79}, "birefringence_at_long_wavelengths": 0.03, "birefringence_at_589_nm": 0.033, "abbe_number": 36, "onset_of_direct_absorption_at_1_per_μm_eV": 5.19, "onset_above_band_gap_eV": 0.06, "onset_of_direct_absorption_at_10_per_μm_eV": 5.39, "direct_absorption_at_589_nm_per_μm": 0, "efficiency_of_an_ideal_solar_cell_0.5_μm_thick_by_direct_absorption_percent": 0.0}, "ground_state": {"method": "r²SCAN", "program": "dft", "energy_above_hull_meV_per_atom": 0, "magnetic_order": "none"}, "notes_on_the_results": {"notes": ["Every transition is moved up by 0.82 eV, which makes the least direct gap 5.19 eV, as in HSE06. The band gap in HSE06 is 5.13 eV, and without phonons nothing is absorbed between the two.", "The transition across r²SCAN's least direct gap, at a point near k = (0.3, −0.27, 0.35), is weak: its Kane energy 2|p|²/m is 0.52 eV, as a mean over polarisations. The first transition at that point whose mean Kane energy is 1 eV or more lies 1.07 eV higher.", "Some polarisation reaches 1 per μm at 5.19 eV, and at 5.42 eV all of them do, a spread of 0.23 eV. The first polarisation lies at 32° from b and the last at 58° from c, 79° apart.", "Up to 12 eV, the mean ε₂, smoothed by 0.1 eV, has a peak of 3.3 at 7.9 eV.", "The onsets share the error of HSE06's gap. In our tests on crystals other than halides to which it gave 4 to 6 eV, HSE06 missed 14 measured band gaps by 0.4 eV on average, nearly always too narrow, and 28 edges of absorption by as much, either way."]}, "run_times": {"this_property": ["HSE06 single point with band energies (42 atoms, 12 k-points, bands at 9 k-points): 44 s on 32 vCPUs (AMD EPYC).", "r²SCAN single point with independent-particle optics (42 atoms, 24 k-points, 302 bands, k·p interpolation between the k-points): 67 s on 16 vCPUs (AMD EPYC).", "r²SCAN single point with independent-particle optics (42 atoms, 24 k-points, 1 k-point for the optics, 80 empty bands): 34 s on 16 vCPUs (AMD EPYC).", "Together these used 50 vCPU-minutes."]}}